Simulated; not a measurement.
{"formula": "La8SiSb5", "space_group": "I-4", "property": "Mössbauer parameters", "of": {"nucleus": "121Sb"}, "method": {"name": "r²SCAN+rVV10", "program": "dft", "known_error": "In our tests its isomer shifts missed 16 measured ones by 0.5 mm/s on average, and its quadrupole couplings missed 83 measured ones of various elements, three of them Sb's, by 10% in the median."}, "notes": ["The parameters are for atoms at rest. Velocities are for the γ ray of 37.13 keV. The coupling is eQVzz, for the ground level's tabulated quadrupole moment Q of −543 mb (Stone, IAEA, INDC(NDS)-0833, 2021). A site's number counts its element's sites in the structure's order.", "The isomer shift is against InSb, from the density at the nucleus by a straight line that is fitted to the measured shifts of 16 sites. In our tests that line put InSb itself at +0.47 mm/s, and not at zero. How well it ranks similar crystals hasn't been tested.", "Spin–orbit coupling is left out, which can move the gradients at and beside Sb. In our tests it moved some heavy elements' by next to nothing, and Bi's in Bi₂Se₃ by over half."], "values": {"sites": {"Sb1": {"isomer_shift_mm_per_s": 1.23, "quadrupole_coupling_mm_per_s": -3.06, "Vzz_1e21_V_per_m2": 6.99, "asymmetry": 0, "Vzz_axis": "along c"}, "Sb2": {"isomer_shift_mm_per_s": 1.25, "quadrupole_coupling_mm_per_s": -2.8, "Vzz_1e21_V_per_m2": 6.38, "asymmetry": 0.49, "Vzz_axis": "at 82° to its shortest bond (to La)"}}, "mean_isomer_shift_mm_per_s": 1.25}, "structure": {"cell": {"a": 9.59, "c": 9.663}, "sites": [["La", "8g", 0.0699, 0.1768, 0.299], ["La", "8g", 0.0707, 0.3068, 0.9486], ["Si", "2a", 0, 0, 0], ["Sb", "2c", 0, 0.5, 0.25], ["Sb", "8g", 0.1204, 0.2519, 0.6229]], "relaxed_in": "r²SCAN+rVV10", "starting_structure": "a calculated one from the Alexandria database"}, "ground_state": {"method": "r²SCAN+rVV10", "program": "dft", "energy_above_hull_meV_per_atom": 12, "magnetic_order": "none"}, "notes_on_the_results": {"notes": ["By Löwdin's projections, Sb1's valence shell holds 1.51 s and 3.79 p electrons, of which the p orbital along the axis of Vzz holds 1.27 electrons, and the two across it 1.26 each on average; Sb2's valence shell holds 1.51 s and 3.79 p electrons, of which the p orbital along the axis of Vzz holds 1.26 electrons, and the two across it 1.27 each on average. These counts move charge from anions to cations, so they compare only between sites with like neighbours, and to about 0.03 electron. In our tests an imbalance of under 0.2 electron followed the gradient poorly. In a few test crystals an s electron was worth about −19 mm/s of shift, and a p electron +1."]}, "run_times": {"this_property": ["r²SCAN+rVV10 single point with electric field gradients, 2 runs (14 atoms): 23 s (192 k-points) and 35 s (500 k-points) on 16 vCPUs (AMD EPYC).", "r²SCAN+rVV10 single point (14 atoms, 192 k-points): 31 s on 16 vCPUs (AMD EPYC).", "Together these used 24 vCPU-minutes."]}}